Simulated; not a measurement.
{"formula": "Zr2ON2", "space_group": "P1", "property": "Seebeck coefficient against doping and temperature", "of": {"carriers": "electrons"}, "method": {"name": "Boltzmann equation at a constant relaxation time, on r²SCAN's bands with spin–orbit coupling", "program": "The DFT code and BoltzTraP2 26.3.1", "known_error": "In our only tests with gaps over 1 eV in r²SCAN, on three oxides and TiCoSb, whose gaps reach 2.2 eV, it fell short of all 14 measured coefficients, typically by a third."}, "notes": ["BoltzTraP2 interpolated the bands from 237 k-points that symmetry leaves distinct, and misses further points near the edges by about 1 meV.", "Each mass is that of one parabolic band with as many electrons and the same conductivity or Seebeck coefficient.", "The values without an axis are for grains of all orientations side by side. In so low a symmetry the axes are the conductivity's principal ones, which are found anew at each doping and temperature.", "While one sign of carrier conducts, the coefficient depends on how the relaxation time changes with energy, and not on its length. The second set of values has scattering in proportion to the density of states, which in doped crystals missed measurements by more, nearly always falling short, and sometimes had the wrong sign.", "The highest power factor is sought among the dopings of 10¹⁷ to 10²¹ per cm³ that give the coefficient the carriers' own sign, and leave the Fermi level within 0.5 eV of the gap.", "Doping only moves the Fermi level in the static crystal's bands, which is crude at 10²¹ per cm³. Phonon drag and polarons are left out, and whether the crystal can be so doped or so heated isn't calculated.", "The remaining notes are on the crystal's structure and ground state.", "The gap in r²SCAN is typically 20 to 30% too narrow, by our tests."], "values": {"net_doping_per_cm3": [1e+18, 1e+19, 1e+20, 1e+21], "seebeck_coefficient_microvolt_per_K": {"300 K": [-441, -248, -87, -18], "600 K": [-531, -334, -153, -34], "900 K": [-584, -387, -198, -49]}, "seebeck_coefficient_with_scattering_by_density_of_states_microvolt_per_K": {"300 K": [-394, -204, -57, 18], "600 K": [-482, -286, -111, 17], "900 K": [-533, -336, -150, 7]}, "seebeck_coefficient_by_axis_microvolt_per_K": {"best conducting": {"300 K": [-441, -247, -87, -18], "600 K": [-531, -334, -153, -34], "900 K": [-585, -387, -199, -50]}, "second": {"300 K": [-442, -248, -88, -17], "600 K": [-531, -334, -152, -34], "900 K": [-584, -386, -198, -50]}, "third": {"300 K": [-442, -248, -86, -19], "600 K": [-530, -334, -153, -33], "900 K": [-584, -387, -198, -47]}}, "conductivity_over_relaxation_time_1e18_per_ohm_m_s": {"300 K": [0.042, 0.42, 4.0, 34], "600 K": [0.041, 0.4, 3.9, 32], "900 K": [0.039, 0.39, 3.8, 28]}, "conductivity_over_relaxation_time_by_axis_1e18_per_ohm_m_s": {"best conducting": {"300 K": [0.046, 0.46, 4.4, 38], "600 K": [0.045, 0.44, 4.3, 35], "900 K": [0.043, 0.43, 4.2, 31]}, "second": {"300 K": [0.04, 0.4, 3.9, 32], "600 K": [0.039, 0.39, 3.8, 30], "900 K": [0.037, 0.37, 3.6, 27]}, "third": {"300 K": [0.04, 0.4, 3.8, 32], "600 K": [0.038, 0.38, 3.7, 29], "900 K": [0.037, 0.37, 3.6, 26]}}, "fermi_level_above_the_conduction_band_bottom_eV": {"300 K": [-0.07, 0.0, 0.11, 0.49], "600 K": [-0.19, -0.07, 0.09, 0.47], "900 K": [-0.33, -0.15, 0.05, 0.44]}, "conductivity_mass_in_electron_masses": {"300 K": [0.67, 0.68, 0.7, 0.83], "600 K": [0.69, 0.7, 0.72, 0.89], "900 K": [0.72, 0.73, 0.74, 1.0]}, "seebeck_mass_in_electron_masses": {"300 K": [0.67, 0.67, 0.66, 0.59], "600 K": [0.67, 0.67, 0.68, 0.56], "900 K": [0.67, 0.67, 0.68, 0.55]}, "highest_power_factor_over_relaxation_time_1e10_W_per_m_K2_s": {"300 K": 3.4, "600 K": 9.3, "900 K": 16}, "doping_at_that_power_factor_per_cm3": {"300 K": 4e+19, "600 K": 1e+20, "900 K": 2e+20}, "seebeck_coefficient_at_that_power_factor_microvolt_per_K": {"300 K": -135, "600 K": -128, "900 K": -143}, "gap_of_these_bands_eV": 1.96}, "structure": {"cell": {"a": 8.784, "b": 8.788, "c": 8.79, "alpha": 109.63, "beta": 109.41, "gamma": 109.35}, "sites": [["Zr", "1a", 0, 0, 0], ["Zr", "1a", 0.0012, 0.4944, 0.5106], ["Zr", "1a", 0.0302, 0.2719, 0.8198], ["Zr", "1a", 0.21, 0.2385, 0.5383], ["Zr", "1a", 0.2387, 0.0142, 0.7858], ["Zr", "1a", 0.2442, 0.5279, 0.2992], ["Zr", "1a", 0.2882, 0.8159, 0.0389], ["Zr", "1a", 0.4627, 0.7696, 0.749], ["Zr", "1a", 0.4892, 0.0564, 0.5672], ["Zr", "1a", 0.5119, 0.5708, 0.0764], ["Zr", "1a", 0.529, 0.2729, 0.3287], ["Zr", "1a", 0.7157, 0.7443, 0.5426], ["Zr", "1a", 0.7391, 0.5291, 0.7797], ["Zr", "1a", 0.7413, 0.0186, 0.2923], ["Zr", "1a", 0.7876, 0.3154, 0.0439], ["Zr", "1a", 0.9616, 0.7697, 0.2564], ["O", "1a", 0.0242, 0.7512, 0.0315], ["O", "1a", 0.2342, 0.5567, 0.0456], ["O", "1a", 0.2908, 0.3005, 0.824], ["O", "1a", 0.4725, 0.4809, 0.2714], ["O", "1a", 0.5227, 0.0641, 0.8366], ["O", "1a", 0.7342, 0.2477, 0.2363], ["O", "1a", 0.7813, 0.2852, 0.7797], ["O", "1a", 0.9894, 0.0372, 0.2551], ["N", "1a", 0.0071, 0.2542, 0.0601], ["N", "1a", 0.0186, 0.5684, 0.2999], ["N", "1a", 0.2052, 0.7559, 0.7557], ["N", "1a", 0.2159, 0.9833, 0.5178], ["N", "1a", 0.2618, 0.49, 0.5256], ["N", "1a", 0.2816, 0.0721, 0.0606], ["N", "1a", 0.4769, 0.3012, 0.5524], ["N", "1a", 0.4851, 0.7976, 0.5154], ["N", "1a", 0.5129, 0.0191, 0.324], ["N", "1a", 0.5205, 0.7866, 0.0185], ["N", "1a", 0.7003, 0.5104, 0.012], ["N", "1a", 0.72, 0.7672, 0.8053], ["N", "1a", 0.7611, 0.7989, 0.3323], ["N", "1a", 0.7878, 0.5335, 0.556], ["N", "1a", 0.974, 0.2637, 0.5613], ["N", "1a", 0.9777, 0.9957, 0.742]], "relaxed_in": "r²SCAN", "starting_structure": "a calculated one from the Materials Project"}, "ground_state": {"method": "r²SCAN", "program": "dft", "energy_above_hull_meV_per_atom": 0, "magnetic_order": "none"}, "notes_on_the_results": {"notes": ["The bands have a gap of 1.96 eV, against a gap of 1.96 eV without spin–orbit coupling.", "Within 0.3 eV of their bottom, the conduction bands have minima at Γ (one valley)."]}, "run_times": {"this_property": ["r²SCAN+SOC single point with band energies, 3 runs (40 atoms, 3×3×3 k-mesh): from 3.3 min (bands at 50 k-points) to 8.4 min (bands at 113 k-points) on 16 vCPUs (Intel Xeon), summing to 17 min.", "BoltzTraP2, band interpolation and Boltzmann transport (40 atoms, 38 bands, 237 irreducible k-points): 12 s on 4 vCPUs (Intel Xeon).", "BoltzTraP2, band interpolation and search for valleys (40 atoms, 38 bands, 237 irreducible k-points): 3 s on 4 vCPUs (Intel Xeon).", "Together these used 4.7 vCPU-hours."]}}